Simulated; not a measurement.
{"subject": "Segregation of H as an interstitial to the metastable form of the coincidence interface of Al-terminated θ-CuAl2(001) with Ta-terminated WC-type TaN(0001)", "series": ["Guests as interstitials at the metastable form of the coincidence interface of Al-terminated θ-CuAl2(001) with Ta-terminated WC-type TaN(0001), in which the guest changes", "H as an interstitial at the interfaces of CuAl2 (θ phase), in which the other material or the faces that meet changes"], "method": "Plane-wave PAW r²SCAN, at a cutoff of 510 eV, with no spin–orbit coupling, zero-point energy or entropy. The periodic cell has 198 sites and one guest for every 1.08 nm² of the interface, 8.5 Å from its images. Its size is fixed, and its second interface, whose atoms are held, is 13.0 Å away across the CuAl2. The learned potential PET-MAD proposed forms at the interface from 66 starts. r²SCAN relaxed 12 of those forms, mostly the likeliest to be lowest. The perfect crystal, in a cell of 96 sites, was searched likewise. The potential also started the guest on the host's sites, with that atom pushed into a hole or onto the face, and in further holes. Forms that DFT found lower from those are included. Throughout, the perfect crystal included, the guest is an added atom. It may prefer another sort of site, which isn't compared here. A guest beside a vacancy wasn't tried, and a large one may lie lower there. Nor was it tried on the sites of the TaN or inside that, where it may lie lower. Relaxations ran to 0.015 eV/Å, looser than the program's default, on 4 k-points with a Gaussian smearing of 0.25 eV. Each energy is a single point on 22 k-points, at a smearing of 0.15 eV, with a search for lower electronic states, extrapolated to no smearing. In those the program solves a few k-points and interpolates to the rest, which isn't its default, and the search's trials take a coarser mesh. The other cells' meshes are about as dense. The other methods are such single points on r²SCAN's lowest structures, scaled to their own volume of CuAl2: PBEsol (480 eV, lengths × 1.0011) and RPBE (480 eV, lengths × 1.0199). Neighbours are an element's atoms up to 1.25 times as far as its nearest. A Bader charge is left out where the program warned that the basins are ill-defined. A segregation energy is a form's energy less that of the guest's lowest form in the perfect crystal, so a negative one means that the interface binds it. Whether the guest would dissolve or precipitate isn't tested.", "known_errors": "In our tests on 6 cases at interfaces, twice the area moved the lowest segregation energy by 0.04 eV on average (8% of the mean size, and at most 0.11 eV), and the change in the work of separation by 0.07 eV on average (8% of the mean size, and at most 0.18 eV). Harder searches on other potentials found a form over 0.05 eV lower, in the bulk or at the interface, in none of 20 random cases, and on the faces in 4 of 20. None of those tests had a compound wire or SiO2. An added guest in a conducting compound has many forms. ", "lab_check": "Too few measurements could be compared to pass or fail our segregation energies at interfaces. Against the only one, a loosely measured enthalpy at Al's interface with Al₂O₃, r²SCAN bound the guest too weakly, by 57% of the measured size.", "clean_interface": {"method": "r²SCAN", "surface_cells_of_wire_and_partner": [3, 15], "angle_between_their_shortest_lattice_vectors_deg": 15.0, "wire_strain_percent": 0, "partner_principal_strains_percent": [0.1, -3.7], "wire_thickness_A": 13.0, "partner_thickness_A": 11.0, "wire_atoms_in_a_full_layer": 18, "wire_atoms_added_at_the_interface": 3, "wires_outer_layers": [{"atoms": 15, "spacing_from_the_partners_first_layer_A": 2.29}], "pairs_across_the_interface": {"Al-N": {"shortest_A": 3.72}, "Al-Ta": {"shortest_A": 2.7, "within_3.49_A": {"pairs_per_nm2": 38.9, "mean_A": 2.84}}, "Cu-N": {"shortest_A": 3.61}, "Cu-Ta": {"shortest_A": 2.63, "within_3.62_A": {"pairs_per_nm2": 2.8, "mean_A": 2.74}}}, "work_of_separation_J_m2": 3.94, "parted_face": "The faces keep the interface's own arrangement or number of atoms, so they aren't both perfect.", "work_of_adhesion_against_a_perfect_face_J_m2": 3.65, "work_of_parting_one_layer_within_the_wire_J_m2": 2.19, "found_by": "learned potentials' searches over translations and the number of the wire's formula units, with the lowest forms relaxed in r²SCAN. The orientation and termination were chosen, and the interface was kept sharp."}, "doubts": ["Some of these results are doubtful; see the notes after them."], "in_the_perfect_crystal": [{"form": "interstitial", "r²SCAN": {"nearest_site_of_the_clean_cell_A": 1.35, "guest_to_neighbours_A": {"Al": [1.64, 1.64]}, "guest_Voronoi_volume_A3": 11.4, "largest_move_of_the_host_A": 0.28, "guest_Bader_charge_e": -0.94}}, {"form": "interstitial", "r²SCAN": {"nearest_site_of_the_clean_cell_A": 1.49, "guest_to_neighbours_A": {"Cu": [1.65], "Al": [1.74, 1.75]}, "guest_Voronoi_volume_A3": 9.3, "largest_move_of_the_host_A": 0.25, "above_the_lowest_eV": 0.48}}], "at_the_interface": [{"form": "interstitial, 0.2 Å from the plane, towards the TaN", "such_places_per_nm2": 0.93, "r²SCAN": {"nearest_site_of_the_clean_cell_A": 1.89, "guest_to_neighbours_A": {"Ta": [1.93, 1.93, 1.93], "Al": [2.16, 2.22], "Cu": [2.41]}, "guest_Voronoi_volume_A3": 9.1, "largest_move_of_the_host_A": 0.16, "segregation_energy_eV": -0.42}}, {"form": "interstitial, 3.7 Å from the plane", "such_places_per_nm2": 0.93, "r²SCAN": {"nearest_site_of_the_clean_cell_A": 1.34, "guest_to_neighbours_A": {"Al": [1.68, 1.7]}, "guest_Voronoi_volume_A3": 13.1, "largest_move_of_the_host_A": 0.42, "segregation_energy_eV": -0.39}}, {"form": "interstitial, 0.2 Å from the plane, towards the TaN", "such_places_per_nm2": 0.93, "r²SCAN": {"nearest_site_of_the_clean_cell_A": 1.9, "guest_to_neighbours_A": {"Ta": [1.92, 1.92, 1.94], "Al": [2.23, 2.3, 2.39]}, "guest_Voronoi_volume_A3": 9.4, "largest_move_of_the_host_A": 0.19, "guest_Bader_charge_e": -0.73, "segregation_energy_eV": -0.37}}, {"form": "interstitial, 0.8 Å from the plane", "such_places_per_nm2": 0.93, "r²SCAN": {"nearest_site_of_the_clean_cell_A": 1.38, "guest_to_neighbours_A": {"Cu": [1.77], "Ta": [1.87], "Al": [1.87, 1.96]}, "guest_Voronoi_volume_A3": 10.1, "largest_move_of_the_host_A": 0.42, "guest_Bader_charge_e": -0.78, "segregation_energy_eV": -0.31}}, {"form": "interstitial, 0.2 Å from the plane, towards the TaN", "such_places_per_nm2": 0.93, "r²SCAN": {"nearest_site_of_the_clean_cell_A": 1.88, "guest_to_neighbours_A": {"Ta": [1.91, 1.92, 1.94], "Al": [2.25, 2.32, 2.36]}, "guest_Voronoi_volume_A3": 9.4, "largest_move_of_the_host_A": 0.15, "segregation_energy_eV": -0.3}}, {"form": "interstitial, 0.2 Å from the plane, towards the TaN", "such_places_per_nm2": 0.93, "r²SCAN": {"nearest_site_of_the_clean_cell_A": 1.91, "guest_to_neighbours_A": {"Ta": [1.92, 1.93, 1.94], "Al": [2.23, 2.28, 2.35]}, "guest_Voronoi_volume_A3": 9.3, "largest_move_of_the_host_A": 0.21, "guest_Bader_charge_e": -0.74, "segregation_energy_eV": -0.3}}], "lowest_form": {"segregation_energy_eV": {"r²SCAN": -0.42, "PBEsol": -0.54, "RPBE": -0.37}, "agreement": "The methods agree on the sign. In r²SCAN, PBEsol and RPBE the interface binds the guest. They span 0.17 eV, or 31% of the largest."}, "cohesion": {"method": "The cell is parted between its two materials by 13 Å of vacuum, with a dipole correction, and relaxed. The change in the work of separation is the guest's energy on the faces less that in its lowest form at the interface (Rice and Wang's measure), so a positive one strengthens it and a negative one embrittles it. This is ideal brittle parting, with no plasticity, and it matters only as far as the guest gathers there. r²SCAN relaxed 16 of the potential's forms on the faces. The two materials stay joined at the cell's second interface.", "lab_check": "This sort missed its lab check, of the sign of a guest's effect on adhesion. With the guest in the lowest form that counted on either face, r²SCAN (in some cases r²SCAN+rVV10) had the right sign in 12 of 13 cases where it lowers a measured adhesion, and in 6 of 11 where it raises one (3 of 11 before we found values on oxides' faces unsound, and stopped counting them). With the guest kept on the wire's face those were 9 of 13 and 9 of 11. Most of the measurements are loose, and a bare face can be far more reactive than a real one.", "doubts": ["Some of these results are doubtful; see the notes after them."], "with_the_guest_on_the_face_of_the_wire": {"form": "added, 1.3 Å beyond the outermost plane of the face of CuAl2", "r²SCAN": {"guest_to_neighbours_A": {"Al": [1.59]}, "largest_move_of_the_host_A": 0.36, "guest_Bader_charge_e": -0.72, "change_in_work_function_eV": 0.06, "segregation_energy_eV": -0.91}, "change_in_work_of_separation_eV_per_guest": {"r²SCAN": -0.48, "PBEsol": -0.25, "RPBE": -0.47}, "at_this_coverage": {"r²SCAN": {"J_m2": -0.07, "percent_of_the_clean_work": -1.8}}, "agreement": "The methods agree on the sign. In r²SCAN, PBEsol and RPBE it lowers the work of this parting, which isn't the easiest. They span 0.23 eV, or 48% of the largest."}, "with_the_guest_on_the_face_of_the_other_material": {"form": "added, 1.1 Å beyond the outermost plane of the face of TaN", "r²SCAN": {"guest_to_neighbours_A": {"Ta": [1.99, 1.99, 1.99]}, "largest_move_of_the_host_A": 0.03, "guest_Bader_charge_e": -0.65, "change_in_work_function_eV": -0.03, "segregation_energy_eV": -1.81}, "change_in_work_of_separation_eV_per_guest": {"r²SCAN": -1.39, "PBEsol": -1.23, "RPBE": -1.29}, "at_this_coverage": {"r²SCAN": {"J_m2": -0.21, "percent_of_the_clean_work": -5.2}}, "agreement": "The methods agree on the sign. In r²SCAN, PBEsol and RPBE it lowers the work of separation of the interface. They span 0.16 eV, or 12% of the largest."}, "notes_on_the_results": {"doubts": ["Relaxed again without the guest, the host of the form on the CuAl2 ends in another form, 0.53 eV below the clean parted cell in r²SCAN. The guest's energies there count from that host. If it takes that form only once the guest has gone, they're too high by as much.", "In r²SCAN, on the faces, the cell without the guest is magnetic, which may be an artefact.", "The clean CuAl2 parts more easily within itself, so this isn't where the joint would break, and its own atoms may also gain by staying on the other face.", "So its faces are metastable, and the value of a guest that disturbs them is unsure by up to about 0.5 eV."]}}, "structure": {"about": "The lowest form at the interface, relaxed in r²SCAN, in Å, from the guest outwards. The interface is normal to z.", "cell": [[6.001, 6.001, 0.0], [-12.001, 6.001, 0.0], [-0.606, -0.121, 23.986]], "atoms": "H 0.00 0.00 0.00; Ta 0.37 1.65 0.93; Ta -1.65 -0.39 0.92; Ta 1.20 -1.20 0.93; Al 1.53 0.62 -1.39; Al -0.35 -1.67 -1.43; Cu -1.44 1.47 -1.25; N 1.56 0.43 2.37; N -0.44 -1.57 2.36; N -1.25 1.23 2.38; Cu -0.82 0.11 -3.09; Ta 3.17 0.82 0.88; Ta -0.83 -3.19 0.88; Al -3.01 -0.64 -1.50; Al 0.49 3.11 -1.42; Ta -2.45 2.43 0.96; Cu 1.45 -1.03 -3.11; Al 2.41 -2.45 -1.35; N 0.76 3.24 2.36; N -3.24 -0.78 2.36; N 2.36 -2.38 2.37; Ta 1.16 -1.18 3.81; Ta 0.36 1.63 3.81; Ta -1.64 -0.38 3.81; Al 4.17 -0.45 -1.35; Ta -3.64 -2.37 0.86; Ta -0.45 4.41 0.90; Ta -4.43 0.41 0.90; Ta 3.97 -2.00 0.90; Ta 1.98 -4.00 0.91; Al 0.45 -4.33 -1.36; Al 1.27 1.36 -4.19; Al 3.71 2.30 -1.43; Al -4.03 1.99 -1.34; Al -2.10 4.06 -1.42; N 3.55 2.44 2.35; Al -0.21 -1.84 -4.58; N 4.35 -0.38 2.36; Al -1.63 2.41 -4.05; N 0.36 -4.38 2.37; Ta 3.16 0.82 3.80; Ta -0.84 -3.18 3.80; N -2.06 4.04 2.39; N -4.06 2.02 2.39; Ta -2.45 2.42 3.83; Al -2.92 -0.52 -4.38; Cu -3.75 -2.50 -3.01; Al 3.52 -0.59 -4.16; N 1.56 0.42 5.25; N -0.44 -1.58 5.25; Cu -0.79 0.46 -5.47; N -1.25 1.23 5.26; Ta -3.64 -2.38 3.80; Ta 3.96 -1.98 3.81; Ta 1.96 -3.98 3.81; Ta -0.44 4.42 3.82; Ta -4.44 0.42 3.82; Al -5.81 -0.18 -1.34; Cu -3.72 3.45 -3.17; Ta 5.96 0.01 0.90; Cu 2.18 -2.47 -5.23; Ta -3.25 5.21 0.88; Ta -5.25 3.21 0.89; N 0.76 3.23 5.26; N -3.25 -0.77 5.26; N 2.36 -2.38 5.26; Al 4.08 2.25 -4.16; Al 3.17 -5.22 -1.40; Al 5.17 -3.28 -1.44; Al 1.35 -4.52 -4.18; Cu 5.49 0.40 -3.07; N -6.04 0.02 2.38; Al -4.81 1.44 -4.14; N 5.15 -3.19 2.38; N 3.16 -5.18 2.38; Al 1.29 -0.50 -6.59; Cu 2.16 3.39 -5.46; N 3.56 2.43 5.25; N 4.36 -0.38 5.26; N 0.36 -4.38 5.26; Ta 0.36 1.62 6.70; Ta 1.16 -1.18 6.70; Ta -1.64 -0.38 6.71; N -2.05 4.03 5.28; N -4.05 2.02 5.28; Al 4.32 -3.36 -4.33; Ta 5.96 0.02 3.81; Al 0.18 2.46 -6.67; Al -1.78 -1.62 -6.72; Ta -3.24 5.22 3.82; Al -5.82 -1.47 -4.05; Ta -5.25 3.22 3.82; Al -2.76 1.42 -6.66; Al 7.10 -1.20 -1.45; Ta -7.23 1.20 0.93; Al -2.75 5.45 -4.22; Al 3.16 1.35 -6.60; Ta 3.16 0.82 6.70; Cu -3.68 3.44 -5.50; Ta -0.84 -3.18 6.71; Al 0.22 -3.50 -6.68; Ta -2.44 2.42 6.74; N 7.15 -1.18 2.37; Cu 5.32 0.47 -5.46; Cu -7.03 0.74 -3.07; Al 6.32 -1.56 -4.29; Cu -0.70 0.48 -7.91; Ta -3.64 -2.38 6.71; Al 4.26 -1.56 -6.62; N -6.04 0.02 5.28; N 5.16 -3.18 5.28; N 3.16 -5.18 5.27; Ta 1.96 -3.98 6.71; Ta 3.96 -1.98 6.74; Ta -0.44 4.42 6.74; Ta -4.44 0.42 6.74; Al -1.64 4.39 -6.68; Al -4.76 -0.56 -6.61; N 1.55 0.43 8.10; Ta -7.24 1.22 3.82; N -0.45 -1.58 8.13; N -1.24 1.22 8.15; Cu 2.25 -2.53 -7.75; Al 3.17 -4.54 -6.51; Cu -6.77 0.45 -5.45; N 0.76 3.23 8.15; N -3.25 -0.77 8.16; N 2.36 -2.37 8.17; Cu 2.18 3.35 -7.89; N 7.16 -1.18 5.27; Ta 5.96 0.02 6.71; Al 0.25 -1.59 -8.96; Ta -3.24 5.22 6.73; Ta -5.24 3.22 6.73; Al -5.81 2.53 -6.56; N 3.56 2.43 8.13; N 0.34 -4.36 8.14; N 4.35 -0.38 8.17; Al -2.86 -0.45 -8.86; N -4.04 2.01 8.20; N -2.05 4.03 8.20; Cu -3.68 3.51 -7.88; Cu 5.25 0.47 -7.82; Al 3.08 -0.39 -8.99; Al -1.76 2.40 -9.19; Ta 0.38 1.60 9.56; Ta 1.13 -1.15 9.58; Ta -1.62 -0.41 9.60; Al 1.11 1.56 -9.66; Al 7.38 -0.47 -6.57; Ta -7.24 1.22 6.73; Al -4.70 1.40 -8.81; Ta 3.13 0.84 9.58; N 3.16 -5.17 8.15; N -6.03 0.01 8.19; N 5.16 -3.18 8.18; Ta -0.84 -3.18 9.65; Al 0.27 4.45 -9.17; Al 1.57 -4.81 -8.87; Al 4.30 2.47 -8.94; Ta -2.42 2.39 9.67; Cu -0.99 0.12 -10.27; Al 4.29 -3.49 -8.80; Cu -6.80 0.41 -7.86; Ta -3.61 -2.40 9.59; Ta 1.95 -3.99 9.59; Ta -0.41 4.40 9.67; Ta 3.98 -2.00 9.71; Ta -4.42 0.40 9.72; Cu 2.19 -2.74 -10.14; N 7.15 -1.18 8.15; Al 6.26 -1.56 -8.84; Cu -3.45 -2.32 -10.25; Ta 5.97 0.03 9.59; Al -2.51 5.19 -9.75; Ta -5.21 3.21 9.63; Ta -3.26 5.24 9.64; Cu -4.03 3.23 -10.24; Cu 5.50 0.56 -10.16; Cu -0.67 0.80 11.74; Al 4.60 -1.88 -10.86; Al 0.35 -1.56 -11.88; Cu 2.07 -2.31 11.64; Cu 1.19 2.66 11.74; Ta -7.24 1.19 9.62; Cu -6.56 0.75 -10.22; Al -2.70 1.52 -11.79; Al 2.41 0.30 -11.98; Al -0.54 3.25 -11.78; Al -2.90 -1.14 11.96; Cu 4.29 -0.09 11.64; Al -4.82 -0.60 -11.78; Al 0.38 -4.38 11.99; Al 4.27 2.35 -11.89; Cu -3.47 3.77 11.82; Al 3.82 -4.29 -11.97; Al -5.44 2.13 -11.99; Al 7.00 -1.10 -11.95; Cu -7.78 -0.55 11.83"}, "notes_on_the_results": {"doubts": ["The clean interface is only metastable. "]}, "run_times": ["relaxations with the learned potential PET-MAD, which propose the guest's sites, 4 runs (96 to 198 atoms): 156 to 519 s each on 16 vCPUs (AMD EPYC, Intel Xeon).", "r²SCAN relaxation, 4 runs (96 to 97 atoms): 94 to 146 s each on 8 vCPUs (AMD EPYC).", "r²SCAN single point, with a search for lower electronic states, in the DFT code, 3 runs (96 to 97 atoms): 359 to 418 s each on 8 vCPUs (AMD EPYC).", "PBEsol stresses of the perfect crystal, for its lattice, in the DFT code (6 atoms): 51 s on 16 vCPUs (AMD EPYC).", "PBEsol single point, with a search for lower electronic states, in the DFT code, 2 runs (96 to 97 atoms): 186 to 230 s each on 8 vCPUs (AMD EPYC, Intel Xeon).", "RPBE stresses of the perfect crystal, for its lattice, in the DFT code (6 atoms): 49 s on 16 vCPUs (AMD EPYC).", "RPBE single point, with a search for lower electronic states, in the DFT code, 2 runs (96 to 97 atoms): 233 to 235 s each on 8 vCPUs (AMD EPYC).", "r²SCAN relaxation, 14 runs (198 to 199 atoms): 264 to 1,319 s each on 16 vCPUs (AMD EPYC, AMD EPYC 9755, Intel Xeon).", "r²SCAN single point, with a search for lower electronic states, in the DFT code, 7 runs (198 to 199 atoms): 1,478 to 4,778 s each on 16 vCPUs (AMD EPYC, Intel Xeon).", "PBEsol single point, with a search for lower electronic states, in the DFT code (199 atoms): 1,180 s on 16 vCPUs (Intel Xeon).", "PBEsol single point, with a search for lower electronic states, in the DFT code, 2 runs (198 atoms): 38 to 74 s each on one H200.", "RPBE single point, with a search for lower electronic states, in the DFT code (199 atoms): 1,499 s on 16 vCPUs (Intel Xeon).", "RPBE single point, with a search for lower electronic states, in the DFT code, 2 runs (198 atoms): 30 to 178 s each on one H200.", "r²SCAN relaxation (198 atoms): 26 s on one H200.", "r²SCAN relaxation, 24 runs (198 to 199 atoms): 23 to 47 s each on one H100.", "r²SCAN single point, with a search for lower electronic states, in the DFT code (198 atoms): 482 s on one H200.", "r²SCAN single point, with a search for lower electronic states, in the DFT code, 4 runs (198 to 199 atoms): 551 to 754 s each on one H100.", "PBEsol single point, with a search for lower electronic states, in the DFT code, 3 runs (198 to 199 atoms): 74 to 78 s each on one H100.", "RPBE single point, with a search for lower electronic states, in the DFT code, 3 runs (198 to 199 atoms): 196 to 212 s each on one H100."]}